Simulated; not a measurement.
{"molecule": "Zr(NMe2)3(OSiH3)", "what": "How tris(dimethylamido)(siloxo)zirconium ionises, takes up an electron and breaks into ions, in the gas", "formula": "C6H21N3OSiZr", "ligands": {"NMe2": "dimethylamido", "OSiH3": "siloxo"}, "about": "Each species is calculated as one molecule in vacuum, in its lowest form found. Molecules are chosen to fill series, and some have never been made.", "series": ["The ions of M(NMe2)3(OSiH3), in the gas", "The ions of Zr(NMe2)3X, in the gas", "Ions by the loss of NMe2 from M(NMe2)3(OSiH3), in the gas", "Ions by the loss of NMe2 from Zr(NMe2)3X, in the gas", "Ions by the loss of OSiH3 from M(NMe2)3(OSiH3), in the gas", "Ions by the loss of X from Zr(NMe2)3X, in the gas"], "method": {"program": "PySCF 2.15.1, with density fitting. Our own code converges most of its orbitals, by direct minimisation, moves the atoms, and does some of its sums in a faster order.", "structures": "Relaxed in ωB97X-D3(BJ) and def2-TZVP (def2-SVP on C and H past 12 atoms), with core potentials beyond Kr, and with diffuse s and p functions for an anion. Differences of its forces gave the harmonic vibrations. Hirshfeld's charges and spins rest on spherical, spin-restricted Hartree–Fock atoms in their ground configurations, with fractional fillings.", "search": "A neutral's shapes, conformers and spins were searched with the learned potential OrbMol-v2, and then with DFT. Each ion was relaxed in its likely spins, first in def2-SVP, from the neutral's structure, from forms that the potential proposed and, with up to 8 atoms, from stretched and bent ones. NMe2⁺ also started with a hydrogen moved on to the radical's N, O or S. An ion is given in the lowest form that any start reached, even if its bonds changed. Other isomers weren't searched for, and may lie lower.", "energies": "Differences of single points on those structures, with all electrons and scalar relativity (X2C), in x2c-TZVPPall with diffuse s, p and d functions (on H, x2c-TZVPall with a diffuse s). Each electronic state is the lowest found in ωB97X-D3(BJ), and the other methods start from it. Open shells are unrestricted, and so is a singlet where that was found to lower it. The main method is ωB97M-V, whose VV10 term is added after convergence, and B2GP-PLYP is a double hybrid. Each species has the spin that is lowest in ωB97M-V, unless all three other functionals put another lower. PBE0, and r²SCAN more so, tend to spread a hole or an extra electron too widely, which makes such ions too stable. An anion counts only if it holds its electron, in ωB97M-V and at its own structure, since the energy of one that doesn't depends on the basis.", "shared_terms": "Every method's value includes the same spin–orbit shift, from two-component X2C with Boettger's screening, in a split-valence basis, with 30% exact and 70% non-collinear Slater exchange, whose spin part is scaled where a transition metal's spin would otherwise change. In tests that scaling itself lowered a state by up to 0.14 eV (2% of an ionisation energy), and which states had it isn't recorded. The shift can also miss much of a degenerate level's lowering, which matters most in small radicals of heavy metals. Adiabatic values and thresholds are for 0 K, with the same unscaled zero-point energies. Vertical ones have none. An affinity is positive where the anion lies below the neutral.", "neutrals_whose_search_was_refined_in_PBE0-D3(BJ)_in_dft": ["Zr(NMe2)3(OSiH3)", "Zr(NMe2)2(OSiH3)", "NMe2", "Zr(NMe2)3", "SiH3O"]}, "checks_against_measurements": ["On 24 measured vertical ionisation energies of transition metals' compounds (d⁰ and d¹⁰ halides and oxides, metallocenes and two carbonyls), ωB97M-V is off by a mean of 0.22 eV (2.3%), which passes the limit of 5% that was set beforehand, as do its trends. It had no case like this one, so this counts as unchecked.", "On 23 measured adiabatic ionisation energies of transition metals' compounds (small oxides, carbonyls, Cp compounds and three monofluorides), ωB97M-V is off by a mean of 0.22 eV (2.9%), which passes the limit of 5% that was set beforehand, as do its trends. It had no case like this one, so this counts as unchecked.", "On 36 measured adiabatic electron affinities of transition metals' compounds (mostly oxides and carbonyls, with only two halides), ωB97M-V is off by a mean of 0.20 eV (9.8%), which passes the limit of 12% that was set beforehand, as do its trends. It had no case like this one, so this counts as unchecked.", "On 14 measured vertical detachment energies (two thirds of them of metal halides' closed-shell anions), ωB97M-V is off by a mean of 0.13 eV (2.7%), but that is too few to judge. It gave no value for 1 more. Its mean signed error is -2.0%, and its largest is 0.22 eV. Its differences between related molecules are 17% off, and 5 of the 5 that are clearly not zero have the right sign. The other methods' mean errors are PBE0-D3(BJ) 11.1% on 14, r²SCAN-D4 15.0% on 14, B2GP-PLYP-D3(BJ) 5.4% on 14, CCSD(T) 1.2% on 14.", "On 16 measured thresholds of dissociative ionisation (of halomethanes, three hydrides and three carbonyls), ωB97M-V is off by a mean of 0.25 eV (2.1%), which passes the limit of 3% that was set beforehand, as do its trends. It had no case like this one, so this counts as unchecked.", "Vertical affinities and the other thresholds have no check of their own."], "check_of_the_search": "120 of these molecules, of up to 25 atoms, were drawn at random and calculated again from other starts, with twice the search. Of 63 main-group ones, 59 kept their ionisation energies and adiabatic affinity within 0.05 eV (about 0.5% of an ionisation energy), and in 1 a value changed by over 0.2 eV or only one search found the ion. Of 57 with a transition metal, 54 kept their ionisation energies and adiabatic affinity within 0.05 eV (about 0.5% of an ionisation energy), and in none a value changed by over 0.2 eV or only one search found the ion.", "check_in_a_second_code": "Psi4 1.11 repeated ωB97M-V's single points for 56 small molecules drawn at random, from its own first guess and with no search for the electronic state. Of 99 adiabatic ionisation energies and affinities, 88 agree within 0.02 eV (about 0.2% of an ionisation energy, or 1% of an affinity), and 9 differ by over 0.1 eV. In 8 of those Psi4's total energies are the higher, as they would be if it stopped in a higher state. The median difference is 0.3 meV. ", "ionisation": {"vertical_ionisation_energy": {"eV": {"ωB97M-V": 7.96, "PBE0-D3(BJ)": 7.54, "r²SCAN-D4": 7.23, "B2GP-PLYP-D3(BJ)": 7.92}, "agreement": "They agree on its sign, and span 0.73 eV (9% of ωB97M-V's).", "of_which_eV": {"spin–orbit": 0.0}}, "adiabatic_ionisation_energy": {"eV": {"ωB97M-V": 7.08, "PBE0-D3(BJ)": 6.87, "r²SCAN-D4": 6.75, "B2GP-PLYP-D3(BJ)": 7.02}, "agreement": "They agree on its sign, and span 0.33 eV (5% of ωB97M-V's).", "of_which_eV": {"zero-point": 0.0, "spin–orbit": 0.0}}, "the_ion's_relaxation_from_the_neutral's_structure_in_ωB97M-V_eV": -0.88, "the_orbital_that_is_emptied_in_ωB97M-V": {"percent_on": {"N 2p": 68, "H 1s": 17, "Zr 4d": 8}, "rms_radius_Å": 1.6, "without_that_electron_it_is_a": "doublet"}}, "attachment": {"adiabatic_electron_affinity": {"eV": {"ωB97M-V": -0.31, "PBE0-D3(BJ)": -0.27, "r²SCAN-D4": -0.22, "B2GP-PLYP-D3(BJ)": -0.44}, "agreement": "They agree on its sign, and span 0.22 eV (71% of ωB97M-V's).", "of_which_eV": {"zero-point": 0.12, "spin–orbit": 0.0}}, "anion's_vertical_detachment_energy": {"eV": {"ωB97M-V": 0.7, "PBE0-D3(BJ)": 0.73, "r²SCAN-D4": 0.75, "B2GP-PLYP-D3(BJ)": 0.59}, "agreement": "They agree on its sign, and span 0.16 eV (23% of ωB97M-V's).", "of_which_eV": {"spin–orbit": 0.0}}, "the_extra_electron's_orbital_in_the_relaxed_anion_in_ωB97M-V": {"percent_on": {"Zr 4d": 77, "Zr 5s": 12}, "rms_radius_Å": 1.8, "without_that_electron_it_is_a": "singlet"}, "notes": ["At the neutral's structure, Zr(NMe2)3(OSiH3)⁻ isn't bound in these calculations, so no vertical affinity is given.", "In ωB97M-V the anion lies above the neutral and a free electron, so it's at best metastable."]}, "breaking": {"a_threshold_is": "The least energy that an electron has to bring, for two parts at rest in their lowest forms. An ion can appear later than that, since no barrier or rate of breaking is calculated, and attachment happens only at the molecule's resonances, which aren't calculated either. A negative threshold means that the step gives out energy. To break a bond into neutrals or an ion pair, an electron usually has to excite the molecule first, which can take several eV more than the energy given. Only the breaks that are listed were calculated, and another, such as one within a ligand or the loss of H2 or HX, may need less.", "breaks": [{"parts": [{"species": "Zr(NMe2)2(OSiH3)", "name": "bis(dimethylamido)(siloxo)zirconium", "spins": {"Zr(NMe2)2(OSiH3)": "doublet", "Zr(NMe2)2(OSiH3)⁺": "singlet", "Zr(NMe2)2(OSiH3)⁻": "singlet"}, "in_ωB97M-V_eV": {"adiabatic ionisation energy": 5.58, "adiabatic electron affinity": 0.32}}, {"species": "NMe2", "name": "dimethylaminyl radical", "spins": {"NMe2": "doublet", "NMe2⁺": "singlet", "NMe2⁻": "singlet"}, "in_ωB97M-V_eV": {"adiabatic ionisation energy, to NMe2⁺ (rearranged)": 5.76, "adiabatic electron affinity": 0.47}, "notes": ["NMe2⁺ has 1 stretched or broken C–H bond (1.97 Å) and 1 new N–H contact at a bonding distance (1.02 Å).", "In the search's def2-SVP, the lowest form with the neutral's bonds is a triplet 3.2 eV higher, which may not be a minimum."]}], "thresholds": [{"bond dissociation energy at 0 K": "Zr(NMe2)3(OSiH3) → Zr(NMe2)2(OSiH3) + NMe2", "eV": {"ωB97M-V": 3.8, "PBE0-D3(BJ)": 3.64, "r²SCAN-D4": 3.54, "B2GP-PLYP-D3(BJ)": 3.89}, "agreement": "They agree on its sign, and span 0.35 eV (9% of ωB97M-V's).", "of_which_eV": {"zero-point": -0.11, "spin–orbit": 0.0}}, {"dissociative ionisation": "e⁻ + Zr(NMe2)3(OSiH3) → Zr(NMe2)2(OSiH3)⁺ + NMe2 + 2 e⁻", "eV": {"ωB97M-V": 9.38, "PBE0-D3(BJ)": 9.22, "r²SCAN-D4": 9.14, "B2GP-PLYP-D3(BJ)": 9.4}, "agreement": "They agree on its sign, and span 0.26 eV (3% of ωB97M-V's).", "of_which_eV": {"zero-point": -0.05, "spin–orbit": 0.0}, "dissociation_energy_of_Zr(NMe2)3(OSiH3)⁺_into_these_in_ωB97M-V_eV": 2.3}, {"dissociative ionisation": "e⁻ + Zr(NMe2)3(OSiH3) → Zr(NMe2)2(OSiH3) + NMe2⁺ (rearranged) + 2 e⁻", "eV": {"ωB97M-V": 9.55, "PBE0-D3(BJ)": 9.53, "r²SCAN-D4": 9.54, "B2GP-PLYP-D3(BJ)": 9.62}, "agreement": "They agree on its sign, and span 0.09 eV (1% of ωB97M-V's).", "of_which_eV": {"zero-point": 0.04, "spin–orbit": 0.0}, "dissociation_energy_of_Zr(NMe2)3(OSiH3)⁺_into_these_in_ωB97M-V_eV": 2.47}, {"dissociative attachment": "e⁻ + Zr(NMe2)3(OSiH3) → Zr(NMe2)2(OSiH3)⁻ + NMe2", "eV": {"ωB97M-V": 3.48, "PBE0-D3(BJ)": 3.38, "r²SCAN-D4": 3.29, "B2GP-PLYP-D3(BJ)": 3.51}, "agreement": "They agree on its sign, and span 0.22 eV (6% of ωB97M-V's).", "of_which_eV": {"zero-point": -0.17, "spin–orbit": 0.0}, "dissociation_energy_of_Zr(NMe2)3(OSiH3)⁻_into_these_in_ωB97M-V_eV": 3.17}, {"dissociative attachment": "e⁻ + Zr(NMe2)3(OSiH3) → Zr(NMe2)2(OSiH3) + NMe2⁻", "eV": {"ωB97M-V": 3.33, "PBE0-D3(BJ)": 3.24, "r²SCAN-D4": 3.14, "B2GP-PLYP-D3(BJ)": 3.42}, "agreement": "They agree on its sign, and span 0.28 eV (8% of ωB97M-V's).", "of_which_eV": {"zero-point": -0.18, "spin–orbit": 0.0}, "dissociation_energy_of_Zr(NMe2)3(OSiH3)⁻_into_these_in_ωB97M-V_eV": 3.02}, {"ion pair": "e⁻ + Zr(NMe2)3(OSiH3) → Zr(NMe2)2(OSiH3)⁺ + NMe2⁻ + e⁻", "eV": {"ωB97M-V": 8.92, "PBE0-D3(BJ)": 8.82, "r²SCAN-D4": 8.74, "B2GP-PLYP-D3(BJ)": 8.94}, "agreement": "They agree on its sign, and span 0.20 eV (2% of ωB97M-V's).", "of_which_eV": {"zero-point": -0.13, "spin–orbit": 0.0}}]}, {"parts": [{"species": "Zr(NMe2)3", "name": "tris(dimethylamido)zirconium", "spins": {"Zr(NMe2)3": "doublet", "Zr(NMe2)3⁺": "singlet", "Zr(NMe2)3⁻": "singlet"}, "in_ωB97M-V_eV": {"adiabatic ionisation energy": 5.17, "adiabatic electron affinity": 0.08}}, {"species": "SiH3O", "name": "siloxy radical", "spins": {"SiH3O": "doublet", "SiH3O⁺": "singlet", "SiH3O⁻": "singlet"}, "in_ωB97M-V_eV": {"adiabatic ionisation energy, to SiH3O⁺ (rearranged)": 6.13, "adiabatic electron affinity": 3.17}, "notes": ["SiH3O⁺ has 1 stretched or broken Si–H bond (2.31 Å) and 1 new O–H contact at a bonding distance (0.97 Å).", "In the search's def2-SVP, the lowest form with the neutral's bonds is a triplet 5.1 eV higher, which may not be a minimum."]}], "thresholds": [{"bond dissociation energy at 0 K": "Zr(NMe2)3(OSiH3) → Zr(NMe2)3 + SiH3O", "eV": {"ωB97M-V": 5.87, "PBE0-D3(BJ)": 5.67, "r²SCAN-D4": 5.63, "B2GP-PLYP-D3(BJ)": 6.01}, "agreement": "They agree on its sign, and span 0.38 eV (6% of ωB97M-V's).", "of_which_eV": {"zero-point": -0.08, "spin–orbit": 0.0}}, {"dissociative ionisation": "e⁻ + Zr(NMe2)3(OSiH3) → Zr(NMe2)3⁺ + SiH3O + 2 e⁻", "eV": {"ωB97M-V": 11.04, "PBE0-D3(BJ)": 10.82, "r²SCAN-D4": 10.78, "B2GP-PLYP-D3(BJ)": 11.08}, "agreement": "They agree on its sign, and span 0.30 eV (3% of ωB97M-V's).", "of_which_eV": {"zero-point": -0.01, "spin–orbit": 0.0}, "dissociation_energy_of_Zr(NMe2)3(OSiH3)⁺_into_these_in_ωB97M-V_eV": 3.96}, {"dissociative ionisation": "e⁻ + Zr(NMe2)3(OSiH3) → Zr(NMe2)3 + SiH3O⁺ (rearranged) + 2 e⁻", "eV": {"ωB97M-V": 12.01, "PBE0-D3(BJ)": 11.96, "r²SCAN-D4": 12.03, "B2GP-PLYP-D3(BJ)": 12.12}, "agreement": "They agree on its sign, and span 0.16 eV (1% of ωB97M-V's).", "of_which_eV": {"zero-point": 0.03, "spin–orbit": 0.0}, "dissociation_energy_of_Zr(NMe2)3(OSiH3)⁺_into_these_in_ωB97M-V_eV": 4.93}, {"dissociative attachment": "e⁻ + Zr(NMe2)3(OSiH3) → Zr(NMe2)3⁻ + SiH3O", "eV": {"ωB97M-V": 5.79, "PBE0-D3(BJ)": 5.6, "r²SCAN-D4": 5.57, "B2GP-PLYP-D3(BJ)": 5.8}, "agreement": "They agree on its sign, and span 0.23 eV (4% of ωB97M-V's).", "of_which_eV": {"zero-point": -0.17, "spin–orbit": 0.0}, "dissociation_energy_of_Zr(NMe2)3(OSiH3)⁻_into_these_in_ωB97M-V_eV": 5.48}, {"dissociative attachment": "e⁻ + Zr(NMe2)3(OSiH3) → Zr(NMe2)3 + SiH3O⁻", "eV": {"ωB97M-V": 2.71, "PBE0-D3(BJ)": 2.62, "r²SCAN-D4": 2.55, "B2GP-PLYP-D3(BJ)": 2.81}, "agreement": "They agree on its sign, and span 0.26 eV (10% of ωB97M-V's).", "of_which_eV": {"zero-point": -0.09, "spin–orbit": 0.0}, "dissociation_energy_of_Zr(NMe2)3(OSiH3)⁻_into_these_in_ωB97M-V_eV": 2.39}, {"ion pair": "e⁻ + Zr(NMe2)3(OSiH3) → Zr(NMe2)3⁺ + SiH3O⁻ + e⁻", "eV": {"ωB97M-V": 7.87, "PBE0-D3(BJ)": 7.76, "r²SCAN-D4": 7.7, "B2GP-PLYP-D3(BJ)": 7.87}, "agreement": "They agree on its sign, and span 0.17 eV (2% of ωB97M-V's).", "of_which_eV": {"zero-point": -0.02, "spin–orbit": 0.0}}]}], "notes": ["In ωB97M-V the lowest dissociative ionisation here is e⁻ + Zr(NMe2)3(OSiH3) → Zr(NMe2)2(OSiH3)⁺ + NMe2 + 2 e⁻, at 9.38 eV. It's the lowest in the other methods too.", "In ωB97M-V the lowest dissociative attachment here is e⁻ + Zr(NMe2)3(OSiH3) → Zr(NMe2)3 + SiH3O⁻, at 2.71 eV. It's the lowest in the other methods too."]}, "structures": [{"species": "Zr(NMe2)3(OSiH3)", "spin": "singlet", "in_ωB97X-D3(BJ)": {"parts": [{"part": "Zr", "count": 1, "Hirshfeld_charge_e": 0.72}, {"part": "NMe2", "count": 3, "distances_Å": {"Zr–N": 2.031}, "Hirshfeld_charge_e": -0.13}, {"part": "OSiH3", "count": 1, "distances_Å": {"Zr–O": 1.991}, "Hirshfeld_charge_e": -0.33}], "angles_degrees": {"N–Zr–N": [108], "N–Zr–O": [110, 111]}, "zero_point_energy_eV": 7.478, "atoms_Å": "Zr 0.000 0.000 0.000; C 2.703 1.315 1.109; N 1.702 0.274 1.074; C 1.902 -0.765 2.067; H 2.485 2.075 0.342; H 2.738 1.822 2.094; H 3.717 0.917 0.909; H 1.886 -0.368 3.101; H 1.099 -1.525 2.003; H 2.862 -1.300 1.924; C 1.331 -2.560 -1.394; N 0.239 -1.640 -1.173; C -0.980 -1.999 -1.875; H 1.618 -2.608 -2.463; H 2.217 -2.239 -0.824; H 1.074 -3.590 -1.076; H -1.361 -2.994 -1.575; H -1.783 -1.268 -1.657; H -0.842 -2.004 -2.975; C -0.283 1.797 -2.637; N -0.266 1.613 -1.204; C -0.587 2.814 -0.455; H -0.047 0.848 -3.143; H 0.463 2.548 -2.963; H -1.274 2.141 -2.998; H 0.143 3.627 -0.635; H -1.596 3.204 -0.696; H -0.575 2.609 0.633; Si -2.848 -0.415 2.180; O -1.563 -0.231 1.211; H -3.294 0.898 2.727; H -3.992 -1.017 1.438; H -2.525 -1.307 3.330"}}, {"species": "Zr(NMe2)3(OSiH3)⁺", "spin": "doublet", "⟨S²⟩_in_ωB97M-V": 0.76, "starts_relaxed": {"by the learned potential": 36, "by DFT": 3}, "in_ωB97X-D3(BJ)": {"parts": [{"part": "Zr", "count": 1, "Hirshfeld_charge_e": 0.79, "Hirshfeld_spin": -0.01}, {"part": "NMe2", "count": 1, "distances_Å": {"Zr–N": 2.252}, "Hirshfeld_charge_e": 0.4, "Hirshfeld_spin": 0.92}, {"part": "NMe2", "count": 1, "distances_Å": {"Zr–N": 1.994}, "Hirshfeld_charge_e": 0.02, "Hirshfeld_spin": 0.08}, {"part": "NMe2", "count": 1, "distances_Å": {"Zr–N": 2.003}, "Hirshfeld_charge_e": -0.01, "Hirshfeld_spin": 0.02}, {"part": "OSiH3", "count": 1, "distances_Å": {"Zr–O": 1.929}, "Hirshfeld_charge_e": -0.2, "Hirshfeld_spin": 0.0}], "angles_degrees": {"N–Zr–N": [99, 103, 117], "N–Zr–O": [104, 114, 117]}, "zero_point_energy_eV": 7.479, "atoms_Å": "Zr 0.000 0.000 0.000; C 3.099 0.543 0.912; N 1.816 0.040 1.331; C 1.777 -0.527 2.656; H 3.023 1.049 -0.059; H 3.501 1.245 1.665; H 3.816 -0.297 0.837; H 2.018 0.255 3.400; H 0.784 -0.942 2.877; H 2.544 -1.316 2.754; C 1.491 -1.525 -2.014; N 0.421 -1.652 -1.035; C -0.187 -2.974 -0.982; H 1.129 -1.688 -3.044; H 1.933 -0.511 -1.977; H 2.305 -2.243 -1.814; H 0.561 -3.744 -0.723; H -0.984 -2.996 -0.222; H -0.632 -3.244 -1.955; C 0.598 2.166 -2.296; N 0.122 1.737 -0.990; C -0.493 2.824 -0.227; H 1.013 1.317 -2.859; H 1.382 2.938 -2.200; H -0.225 2.595 -2.894; H 0.230 3.634 -0.029; H -1.360 3.254 -0.757; H -0.858 2.461 0.753; Si -2.761 0.071 2.235; O -1.467 -0.202 1.237; H -3.052 1.527 2.240; H -3.927 -0.691 1.734; H -2.390 -0.374 3.601"}}, {"species": "Zr(NMe2)3(OSiH3)⁻", "spin": "doublet", "⟨S²⟩_in_ωB97M-V": 0.75, "starts_relaxed": {"by the learned potential": 36, "by DFT": 3}, "in_ωB97X-D3(BJ)": {"parts": [{"part": "Zr", "count": 1, "Hirshfeld_charge_e": 0.53, "Hirshfeld_spin": 0.76}, {"part": "NMe2", "count": 1, "distances_Å": {"Zr–N": 2.124}, "Hirshfeld_charge_e": -0.37, "Hirshfeld_spin": 0.07}, {"part": "NMe2", "count": 1, "distances_Å": {"Zr–N": 2.114}, "Hirshfeld_charge_e": -0.35, "Hirshfeld_spin": 0.07}, {"part": "NMe2", "count": 1, "distances_Å": {"Zr–N": 2.103}, "Hirshfeld_charge_e": -0.35, "Hirshfeld_spin": 0.07}, {"part": "OSiH3", "count": 1, "distances_Å": {"Zr–O": 2.078}, "Hirshfeld_charge_e": -0.48, "Hirshfeld_spin": 0.04}], "angles_degrees": {"N–Zr–N": [99, 101, 130], "N–Zr–O": [96, 103, 133]}, "zero_point_energy_eV": 7.362, "atoms_Å": "Zr 0.000 0.000 0.000; C 2.924 0.082 -0.581; N 2.049 -0.004 0.559; C 2.763 -0.057 1.799; H 2.334 0.138 -1.516; H 3.579 0.985 -0.561; H 3.596 -0.803 -0.684; H 3.414 0.835 1.965; H 2.055 -0.109 2.645; H 3.435 -0.946 1.878; C 0.595 -2.964 -0.504; N -0.031 -1.807 -1.097; C -0.559 -2.092 -2.402; H 1.457 -3.336 -1.105; H 0.987 -2.719 0.499; H -0.107 -3.820 -0.383; H -1.332 -2.895 -2.387; H -1.033 -1.190 -2.826; H 0.228 -2.425 -3.120; C -0.515 2.684 -1.875; N -0.249 1.982 -0.657; C -0.099 2.858 0.476; H -0.617 1.970 -2.710; H 0.297 3.401 -2.148; H -1.456 3.283 -1.835; H 0.753 3.569 0.370; H -1.010 3.463 0.687; H 0.104 2.271 1.397; Si -2.734 -1.600 0.728; O -1.751 -0.373 1.053; H -3.225 -1.669 -0.686; H -2.155 -2.947 1.039; H -3.982 -1.512 1.566"}}], "run_times": ["ωB97X-D3(BJ) relaxations of a neutral species, with its vibrations, and its single points in four functionals and with spin–orbit coupling, and its ions at that structure, its Hartree–Fock orbitals and its dipole in small fields, in PySCF, 3 runs (24 to 33 atoms): 1,532 to 3,044 s each on 16 vCPUs (AMD EPYC).", "search over the ions' shapes, conformers and spins, with the learned potential OrbMol-v2, 5 runs (5 to 33 atoms): 29 to 309 s each on 4 vCPUs (AMD EPYC, Intel Xeon).", "ωB97X-D3(BJ) relaxations of a cation, with its vibrations, and its single points in four functionals and with spin–orbit coupling, in PySCF, 3 runs (24 to 33 atoms): 766 to 4,575 s each on 16 vCPUs (AMD EPYC).", "ωB97X-D3(BJ) relaxations of an anion, with its vibrations, and its single points in four functionals and with spin–orbit coupling, in PySCF, 3 runs (24 to 33 atoms): 2,334 to 5,409 s each on 16 vCPUs (AMD EPYC).", "ωB97X-D3(BJ) relaxations of a neutral species, with its vibrations, and its single points in four functionals and with spin–orbit coupling, and its ions at that structure, its Hartree–Fock orbitals and its dipole in small fields, in PySCF, 2 runs (5 to 9 atoms): 124 to 333 s each on 4 vCPUs (AMD EPYC).", "ωB97X-D3(BJ) relaxations of a cation, with its vibrations, and its single points in four functionals and with spin–orbit coupling, in PySCF, 2 runs (5 to 9 atoms): 146 to 185 s each on 4 vCPUs (AMD EPYC, Intel Xeon).", "ωB97X-D3(BJ) relaxations of an anion, with its vibrations, and its single points in four functionals and with spin–orbit coupling, in PySCF, 2 runs (5 to 9 atoms): 72 to 236 s each on 4 vCPUs (AMD EPYC)."]}